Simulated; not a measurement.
{"material": "amorphous Mg₀.₆Al₀.₄O₁.₂ on GaN", "family": "amorphous insulators on GaN and silicon carbide", "design": {"channel": "GaN", "host": "Mg", "guest": "Al", "share": 0.4, "nitrogen": 0}, "what": "one cell of amorphous Mg₀.₆Al₀.₄O₁.₂", "formula": "Al24Mg36O72", "method": "Quenched from the melt with the learned potential PET-MAD, which also gave the vibrations, and relaxed with its cell in r²SCAN (our DFT code). The gap with vibrations is from one snapshot, so its difference from the gap at rest is noisy. A gap is at Γ. It passes over one filled level for every 20 anions, and up to as many empty ones that are spread over fewer than ten atoms. The optical permittivity is from r²SCAN in VASP.", "check_against_measurements": {"summary": "Barriers for holes were compared with 18 photoemission values from three groups, mostly of simple oxides on GaN. A change of insulator within one group's values was 0.63 eV off, against 1.03 eV for predicting no change, but among the metal oxides alone it was hardly better than predicting no change. Barriers for electrons failed the same check (1.6 eV off, no better than no change), and oxynitrides, the interface's own dipole and the other properties are unchecked.", "properties": {"barrier for holes": {"bar": "missed, with an error in a change of 0.63 eV, where 0.5 was allowed and predicting no change gives 1.03", "least_change_taken_as_resolved": "0.65 eV"}}, "failed": {"barrier for electrons": "an error in a change of 1.63 eV, against a bar of 0.50 and 1.60 for predicting no change"}}, "known_limit": "Against 12 measured cases on GaN and SiC, ten of this method's conduction edges were within about 0.8 eV, as often high as low. MgO's was about 3 eV too low, and that of an oxide of Al and Ti 1.5 eV too high. So a change in the barrier for electrons between insulators was no better than predicting none.", "caveats": ["By our own rule, a cell is partly crystallised if its cations' strongest Bragg peak is over half a perfect crystal's. Glassy ones have 0.15 to 0.4 of it, and some lie between.", "The hybrid's gaps of these glasses can miss those of real films by about 2 eV either way. Silica's is 9.9 eV against a measured 8.9 (Afanas'ev and Stesmans, 2000), and MgO's barriers on GaN are 2.3 eV for holes and 0.1 for electrons, against a measured 1.2 and 2.8 (Supardan and colleagues, 2019)."], "quench_ps": 14.1, "partly_crystallised": false, "density_g_cm3": 2.781, "optical_permittivity_zz": 2.672, "gap_ev": {"r2scan": 3.809, "hse06": 4.849, "dielectric_dependent_pbe0": 6.778, "dielectric_dependent_pbe0_with_vibrations": 6.581}, "cations": {"Al": {"anions_around": 4.167, "median_bond_angstrom": 1.767}, "Mg": {"anions_around": 4.528, "median_bond_angstrom": 2.025}}, "largest_force_left_ev_angstrom": 0.035, "structure_from_learned_potential": {"lattice_angstrom": [[11.654, 0.0, 0.0], [0.0, 11.654, 0.0], [0.0, 0.0, 11.654]], "sites_fractional": [["Mg", 0.5933, 0.4204, 0.7384], ["O", 0.7028, 0.8757, 0.0328], ["Mg", 0.6279, 0.9818, 0.6485], ["Mg", 0.5738, 0.3557, 0.9702], ["O", 0.0079, 0.1753, 0.9642], ["O", 0.7189, 0.1356, 0.6482], ["Al", 0.0464, 0.7932, 0.8687], ["O", 0.0099, 0.3995, 0.3514], ["O", 0.2332, 0.5152, 0.3356], ["O", 0.6446, 0.7622, 0.2616], ["Mg", 0.517, 0.414, 0.5049], ["Mg", 0.3061, 0.5001, 0.6169], ["Al", 0.151, 0.1966, 0.9249], ["O", 0.5737, 0.9809, 0.2742], ["O", 0.0547, 0.1992, 0.2292], ["O", 0.1624, 0.1959, 0.7757], ["Mg", 0.207, 0.1278, 0.276], ["Al", 0.3447, 0.7551, 0.031], ["O", 0.5935, 0.5317, 0.6036], ["O", 0.2451, 0.9141, 0.6319], ["Mg", 0.0425, 0.3637, 0.1812], ["Mg", 0.3737, 0.5472, 0.8502], ["Mg", 0.5265, 0.4726, 0.1798], ["O", 0.7831, 0.0762, 0.8721], ["Mg", 0.9489, 0.3377, 0.9105], ["Mg", 0.2572, 0.4718, 0.0744], ["Al", 0.245, 0.9483, 0.9642], ["O", 0.8169, 0.5487, 0.2484], ["O", 0.4412, 0.6149, 0.2502], ["O", 0.7653, 0.9038, 0.5937], ["Mg", 0.5051, 0.0737, 0.1557], ["Mg", 0.1188, 0.6064, 0.2662], ["O", 0.0609, 0.9682, 0.1577], ["O", 0.2192, 0.9654, 0.3353], ["Mg", 0.9204, 0.8999, 0.6473], ["O", 0.6438, 0.2618, 0.8423], ["O", 0.5611, 0.2092, 0.2488], ["O", 0.5416, 0.4972, 0.8814], ["O", 0.5502, 0.7378, 0.8889], ["Mg", 0.0051, 0.6581, 0.567], ["O", 0.7418, 0.1265, 0.3824], ["O", 0.7622, 0.4515, 0.7179], ["O", 0.8101, 0.4693, 0.4868], ["O", 0.1211, 0.6923, 0.7896], ["O", 0.7689, 0.0906, 0.143], ["Mg", 0.5477, 0.8799, 0.9819], ["Al", 0.9018, 0.5024, 0.3751], ["Mg", 0.9753, 0.7802, 0.372], ["O", 0.0008, 0.0319, 0.7033], ["O", 0.4613, 0.8101, 0.1071], ["Mg", 0.2836, 0.2992, 0.715], ["Al", 0.3376, 0.239, 0.0448], ["Al", 0.5398, 0.1458, 0.8767], ["O", 0.0085, 0.6095, 0.4022], ["Al", 0.6238, 0.6149, 0.9409], ["Al", 0.7445, 0.2005, 0.5146], ["Mg", 0.4967, 0.6682, 0.5862], ["O", 0.3608, 0.8569, 0.9056], ["O", 0.2432, 0.8559, 0.0868], ["Mg", 0.0071, 0.1785, 0.6343], ["O", 0.4999, 0.8615, 0.6837], ["Mg", 0.4982, 0.2009, 0.6254], ["O", 0.5081, 0.0811, 0.7485], ["O", 0.5213, 0.0132, 0.5122], ["O", 0.243, 0.4643, 0.776], ["Al", 0.7489, 0.0205, 0.0068], ["Al", 0.7775, 0.6969, 0.2757], ["O", 0.2146, 0.3574, 0.5586], ["O", 0.6017, 0.2625, 0.5029], ["O", 0.5747, 0.0517, 0.9942], ["Al", 0.5352, 0.7048, 0.1805], ["Al", 0.7182, 0.1933, 0.247], ["O", 0.9169, 0.8341, 0.8061], ["Al", 0.7391, 0.5401, 0.596], ["Al", 0.1073, 0.5385, 0.7532], ["O", 0.3774, 0.6679, 0.7242], ["O", 0.81, 0.6684, 0.6327], ["O", 0.8905, 0.2465, 0.5259], ["O", 0.6562, 0.3861, 0.1086], ["O", 0.8615, 0.8096, 0.2118], ["O", 0.172, 0.6025, 0.5906], ["Mg", 0.9576, 0.2402, 0.368], ["Mg", 0.1483, 0.9574, 0.4923], ["O", 0.0266, 0.8317, 0.5252], ["Mg", 0.5551, 0.8813, 0.4056], ["O", 0.1066, 0.5145, 0.1296], ["Al", 0.767, 0.1923, 0.7781], ["Al", 0.1714, 0.8882, 0.2193], ["O", 0.2088, 0.3127, 0.0058], ["Mg", 0.1305, 0.4745, 0.4634], ["Mg", 0.9891, 0.5625, 0.0217], ["Mg", 0.1656, 0.028, 0.7297], ["O", 0.4449, 0.3617, 0.6673], ["Al", 0.4156, 0.2796, 0.2644], ["O", 0.4049, 0.5588, 0.4982], ["O", 0.3328, 0.1549, 0.6084], ["Al", 0.7924, 0.4161, 0.1587], ["Al", 0.9713, 0.8524, 0.1149], ["O", 0.818, 0.3047, 0.2584], ["Al", 0.2451, 0.2191, 0.5027], ["Mg", 0.8638, 0.5713, 0.7848], ["Al", 0.3763, 0.533, 0.356], ["O", 0.4679, 0.4079, 0.3369], ["O", 0.6007, 0.7538, 0.4958], ["O", 0.3557, 0.1543, 0.17], ["O", 0.8997, 0.9555, 0.0172], ["Mg", 0.5679, 0.1144, 0.3933], ["Mg", 0.9699, 0.1024, 0.1155], ["O", 0.3911, 0.3691, 0.1303], ["Mg", 0.2262, 0.7449, 0.6625], ["O", 0.3127, 0.228, 0.3682], ["O", 0.8196, 0.7305, 0.4139], ["O", 0.5972, 0.6055, 0.0887], ["O", 0.9092, 0.4084, 0.0646], ["O", 0.0873, 0.7677, 0.2436], ["Mg", 0.7126, 0.912, 0.2045], ["O", 0.9883, 0.5127, 0.6557], ["O", 0.1257, 0.9257, 0.8768], ["O", 0.992, 0.7422, 0.0063], ["Al", 0.4457, 0.7842, 0.793], ["O", 0.0058, 0.4986, 0.8693], ["O", 0.117, 0.1344, 0.4972], ["Al", 0.7428, 0.77, 0.5375], ["Mg", 0.3988, 0.991, 0.628], ["Mg", 0.8186, 0.7919, 0.9376], ["O", 0.2583, 0.0963, 0.9727], ["O", 0.7714, 0.6322, 0.914], ["Mg", 0.8889, 0.3808, 0.6307], ["Mg", 0.95, 0.0248, 0.866], ["O", 0.899, 0.2658, 0.7623], ["O", 0.321, 0.6131, 0.9977], ["O", 0.4471, 0.2444, 0.9429]]}, "structure_after_r2scan": {"lattice_angstrom": [[11.704, -0.019, 0.277], [-0.019, 11.471, -0.159], [0.277, -0.159, 11.905]], "sites_fractional": [["Mg", 0.5901, 0.424, 0.7367], ["O", 0.6984, 0.8788, 0.0217], ["Mg", 0.6274, 0.9796, 0.6447], ["Mg", 0.5745, 0.3596, 0.9719], ["O", 0.0124, 0.1795, 0.9656], ["O", 0.7174, 0.1411, 0.6453], ["Al", 0.0453, 0.7961, 0.8669], ["O", 0.0091, 0.4023, 0.3383], ["O", 0.2365, 0.5119, 0.3436], ["O", 0.6396, 0.7606, 0.2606], ["Mg", 0.521, 0.4194, 0.5047], ["Mg", 0.3102, 0.5028, 0.6203], ["Al", 0.1596, 0.198, 0.936], ["O", 0.5676, 0.979, 0.2733], ["O", 0.0561, 0.1955, 0.2265], ["O", 0.1819, 0.1919, 0.7923], ["Mg", 0.2075, 0.1285, 0.278], ["Al", 0.3433, 0.7575, 0.0323], ["O", 0.5952, 0.5372, 0.6063], ["O", 0.2487, 0.9121, 0.6295], ["Mg", 0.0518, 0.3601, 0.1695], ["Mg", 0.369, 0.5422, 0.8494], ["Mg", 0.5302, 0.475, 0.1839], ["O", 0.7849, 0.0818, 0.8695], ["Mg", 0.9529, 0.3329, 0.9073], ["Mg", 0.2678, 0.4767, 0.0858], ["Al", 0.2409, 0.9472, 0.9665], ["O", 0.8174, 0.55, 0.2539], ["O", 0.4386, 0.62, 0.2543], ["O", 0.772, 0.908, 0.5981], ["Mg", 0.5053, 0.0717, 0.1577], ["Mg", 0.1185, 0.5943, 0.2768], ["O", 0.0478, 0.958, 0.1609], ["O", 0.2081, 0.9659, 0.3307], ["Mg", 0.9213, 0.897, 0.6562], ["O", 0.6412, 0.2631, 0.8405], ["O", 0.5586, 0.2101, 0.2535], ["O", 0.5362, 0.4959, 0.881], ["O", 0.5485, 0.7392, 0.8825], ["Mg", 0.0034, 0.655, 0.5791], ["O", 0.7381, 0.126, 0.3766], ["O", 0.7589, 0.4521, 0.7126], ["O", 0.8101, 0.464, 0.4869], ["O", 0.1188, 0.6916, 0.7876], ["O", 0.7536, 0.0891, 0.1393], ["Mg", 0.5442, 0.8828, 0.9769], ["Al", 0.9006, 0.5035, 0.3754], ["Mg", 0.9892, 0.7748, 0.3893], ["O", 0.0032, 0.0333, 0.707], ["O", 0.459, 0.814, 0.1049], ["Mg", 0.2835, 0.2998, 0.7148], ["Al", 0.3389, 0.238, 0.0544], ["Al", 0.5355, 0.1479, 0.8759], ["O", 0.0065, 0.6051, 0.4178], ["Al", 0.6155, 0.6159, 0.937], ["Al", 0.7404, 0.1976, 0.5099], ["Mg", 0.5028, 0.6779, 0.5886], ["O", 0.36, 0.8575, 0.9078], ["O", 0.2358, 0.8555, 0.086], ["Mg", 0.9943, 0.1659, 0.6181], ["O", 0.4976, 0.854, 0.6803], ["Mg", 0.4999, 0.2034, 0.6288], ["O", 0.506, 0.0816, 0.7484], ["O", 0.5285, 0.0071, 0.5119], ["O", 0.2396, 0.4632, 0.7758], ["Al", 0.7447, 0.0258, 0.0009], ["Al", 0.7778, 0.7028, 0.2705], ["O", 0.2165, 0.3559, 0.5623], ["O", 0.6005, 0.2629, 0.5034], ["O", 0.5716, 0.0559, 0.9901], ["Al", 0.53, 0.7096, 0.1784], ["Al", 0.7124, 0.1928, 0.2464], ["O", 0.9174, 0.8338, 0.8088], ["Al", 0.7411, 0.5434, 0.5964], ["Al", 0.1069, 0.5356, 0.7519], ["O", 0.3742, 0.6644, 0.7278], ["O", 0.8192, 0.6725, 0.6147], ["O", 0.8888, 0.2405, 0.5149], ["O", 0.661, 0.389, 0.1062], ["O", 0.8457, 0.8044, 0.1829], ["O", 0.1717, 0.5976, 0.5954], ["Mg", 0.9427, 0.2468, 0.3516], ["Mg", 0.1551, 0.9521, 0.4937], ["O", 0.0325, 0.8287, 0.5374], ["Mg", 0.5649, 0.8738, 0.399], ["O", 0.1133, 0.5172, 0.1327], ["Al", 0.7652, 0.1936, 0.7745], ["Al", 0.1595, 0.8826, 0.2195], ["O", 0.2101, 0.3141, 0.0244], ["Mg", 0.1334, 0.4721, 0.4709], ["Mg", 0.0054, 0.5624, 0.0234], ["Mg", 0.1669, 0.0325, 0.7266], ["O", 0.4436, 0.3674, 0.6688], ["Al", 0.4164, 0.2815, 0.2688], ["O", 0.4081, 0.568, 0.5009], ["O", 0.3392, 0.1543, 0.6056], ["Al", 0.7956, 0.4173, 0.1575], ["Al", 0.9564, 0.858, 0.0994], ["O", 0.8143, 0.3039, 0.2525], ["Al", 0.2499, 0.215, 0.5072], ["Mg", 0.8654, 0.553, 0.7932], ["Al", 0.3779, 0.5378, 0.3624], ["O", 0.4708, 0.4117, 0.3407], ["O", 0.6133, 0.7541, 0.4937], ["O", 0.3581, 0.1552, 0.1745], ["O", 0.8982, 0.9671, 0.0129], ["Mg", 0.5612, 0.1131, 0.3937], ["Mg", 0.9752, 0.1008, 0.1125], ["O", 0.3943, 0.371, 0.1395], ["Mg", 0.2272, 0.7433, 0.6639], ["O", 0.3143, 0.2254, 0.3719], ["O", 0.8263, 0.7557, 0.3975], ["O", 0.5884, 0.6076, 0.0825], ["O", 0.9162, 0.4093, 0.0649], ["O", 0.0939, 0.7568, 0.2614], ["Mg", 0.7059, 0.912, 0.1919], ["O", 0.9865, 0.507, 0.6624], ["O", 0.1268, 0.9289, 0.8774], ["O", 0.9912, 0.7424, 0.0001], ["Al", 0.4432, 0.7823, 0.7937], ["O", 0.0071, 0.4952, 0.871], ["O", 0.1257, 0.1258, 0.5108], ["Al", 0.7531, 0.7768, 0.529], ["Mg", 0.4017, 0.9878, 0.6269], ["Mg", 0.8122, 0.7855, 0.9316], ["O", 0.2571, 0.0957, 0.9889], ["O", 0.7626, 0.6272, 0.9058], ["Mg", 0.8865, 0.3771, 0.6244], ["Mg", 0.9522, 0.0338, 0.8662], ["O", 0.8991, 0.266, 0.756], ["O", 0.324, 0.6123, 0.9985], ["O", 0.4446, 0.2486, 0.947]]}, "run_times": ["r²SCAN and HSE06 on the channel's crystal in our DFT code (4 atoms): 11 s on 16 vCPUs (Intel Xeon).", "melt, quench and vibrations of the glass with PET-MAD, 6 runs (132 atoms): 1,480 to 3,333 s each on 4 vCPUs (AMD EPYC, Intel Xeon).", "r²SCAN relaxation of the glass in our DFT code, 6 runs (132 atoms): 103 to 296 s each on 16 vCPUs (AMD EPYC).", "levels of the glass in our DFT code, once with HSE06 and twice with dielectric-dependent PBE0, 6 runs (132 atoms): 271 to 443 s each on 16 vCPUs (AMD EPYC).", "melt and quench of the insulator on the channel with PET-MAD, 10 runs (309 atoms): 927 to 2,450 s each on 16 vCPUs (AMD EPYC, Intel Xeon).", "r²SCAN relaxation of the stack in our DFT code, 10 runs (399 atoms): 358 to 1,023 s each on 16 vCPUs (AMD EPYC, Intel Xeon)."]}